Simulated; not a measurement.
{"material": "amorphous SiO₂/largely crystalline HfO₂ with an oxide layer of 75% Ge and 25% B", "family": "dipole layers between amorphous silica and largely crystalline hafnia", "design": {"dopant": "Ge", "codopant": "B", "share": 25}, "added_cations_1e14_per_cm2": {"B": 1.81, "Ge": 5.44}, "method": "Learned potentials made this structure. NEP89 quenched the two films, and PET-MAD relaxed them, and then, with every mass set to 25 u, melted the middle of the stack at 5000 K, held it at 3200 K for 4.5 ps, cooled it to 1400 K in 9 ps and then to 100 K, and relaxed it. r²SCAN at 500 eV (PAW, Γ point, dipole correction) then relaxed it for up to 12 steps, towards 0.12 eV/Å. Atoms tagged 0 stayed where the potentials put them, and those tagged 2 moved as one body. The undoped stacks' and crystalline oxides' values were calculated beforehand in the DFT code, with the same PAW files. A threshold shift is the vacuum step of a blank, which is the same stack with a layer of HfO₂, less this stack's.", "check_against_measurements": "This method missed its check: for six elements, differences between mean shifts were 0.32 V off, where 0.25 was allowed and predicting no change gives 0.44. That supports a large change's direction, and not its size. The other quantities are unchecked. No measured shift was compared for B. No measured shift was compared for Ge.", "limits": "There is no silicon channel, gate metal or fixed charge, and the layer was put at the interface by hand. The potentials have no explicit long-range electrostatics. PET-MAD's energies favour large dipoles more than r²SCAN's do, so it probably exaggerates differences between layers. The slab's free faces can set its gap. The melt's height is fixed by an assumed volume for each oxide, which the added thickness mostly repeats.", "note": "This is one small glass. Its step scatters from glass to glass by 0.6 to 1.2 V, depending on the layer, so only the mean of many is a prediction. A state's shares are as the DFT code divides it among the atoms, and another division would give other shares.", "zero_of_the_shifts": "The blank only adds HfO₂ to HfO₂, which should shift nothing, yet its vacuum step lies 0.26 ± 0.05 V from that of the stack with no layer, for an unknown cause. So the zero of these shifts is unsure by about that much, and those from the blank were mostly more negative than the measured ones. This layer's mean shift is negative from the blank and positive from the stack with no layer, so the calculation doesn't show which way it moves a threshold.", "threshold_shift_of_all_cells_V": {"mean": -0.161, "standard_error": 0.087, "cells": 124, "mean_from_the_stack_with_no_layer": 0.099}, "r2SCAN": {"vacuum_step_hafnia_less_silica_eV": -2.131, "slab_gap_eV": 3.922, "highest_filled_state_shares": {"O": 0.96, "Si": 0.01, "Hf": 0.02, "Ge": 0.01, "B": 0.0}, "lowest_empty_state_shares": {"O": 0.39, "Si": 0.0, "Hf": 0.6, "Ge": 0.0, "B": 0.0}, "threshold_shift_V": 0.505, "largest_force_left_eV_per_angstrom": 0.14, "dopants": {"B": {"effective_coordination_number": 3.42, "oxygen_bond_angstrom": 1.437, "share_of_its_oxygens_on_Si": 0.29, "share_of_its_oxygens_on_Hf": 0.57}, "Ge": {"effective_coordination_number": 4.4, "oxygen_bond_angstrom": 1.787, "share_of_its_oxygens_on_Si": 0.23, "share_of_its_oxygens_on_Hf": 0.73}}, "Si_O_Si_bridges": 43, "oxygens_on_one_Si": 10, "O_O_bonds": 0}, "structure_from_the_learned_potentials": {"cell_angstrom": [10.5, 10.5, 29.0], "elements": "O O O Si O Si Si Si O O O O O O Si O Si Si O O O O O O Si O Si O O Si Si Si O Si O O O Si Si O O O O O O O O Si O O O Si O Si O O O O O O Si O Si O Si O Si O Si O Si O O O O O O O Hf O O O O O O Hf Hf Hf O Hf O Hf O O Hf O O O O O O O O O O Hf O O Hf O O O O Hf O Hf Hf O O O O Hf O Hf O O Hf O O O Hf Hf O O Hf Hf Hf Hf O Hf Hf O O Hf O O O O O O O Ge O Ge O Ge O Ge O B Ge Ge O O O B O", "tags": "10100011111111100111100011000101010111110011101110101110000000100111000011211211212212221111122212121121122211221111222221211221111121222221222111111111111111111111111", "positions_angstrom": [[4.464, 5.752, 12.342], [4.009, 0.845, 5.741], [1.226, 2.456, 11.909], [4.506, 9.771, 5.856], [3.148, 3.468, 6.208], [2.521, 4.906, 6.805], [4.346, 6.287, 8.98], [9.32, 2.946, 9.195], [4.812, 9.566, 12.236], [9.81, 6.077, 14.798], [2.63, 7.465, 16.848], [10.069, 0.211, 11.825], [3.198, 7.064, 9.799], [9.64, 8.213, 12.684], [6.787, 3.161, 14.227], [4.399, 2.02, 8.101], [7.486, 9.611, 6.047], [4.333, 2.258, 9.741], [4.089, 1.351, 13.353], [4.084, 0.944, 10.642], [7.521, 9.717, 11.989], [7.993, 0.663, 5.906], [10.472, 0.589, 6.29], [8.596, 8.468, 5.633], [6.131, 9.11, 11.394], [6.206, 7.485, 11.454], [9.773, 7.464, 6.189], [3.448, 8.718, 5.145], [9.188, 4.302, 8.318], [3.792, 0.343, 12.127], [3.411, 1.947, 6.803], [9.219, 4.682, 15.372], [0.634, 7.739, 5.299], [1.515, 3.391, 10.588], [2.069, 1.305, 7.462], [2.204, 10.479, 12.104], [2.308, 6.845, 12.226], [9.097, 9.395, 11.702], [1.883, 6.609, 10.666], [8.369, 2.995, 10.481], [2.666, 6.396, 6.097], [0.243, 10.16, 8.686], [9.105, 8.863, 10.15], [3.025, 3.174, 10.055], [1.382, 5.041, 10.645], [9.349, 5.873, 6.116], [5.967, 9.661, 9.866], [0.912, 0.915, 12.454], [0.805, 7.66, 10.082], [8.902, 1.745, 8.184], [5.76, 2.839, 10.268], [9.834, 4.478, 6.83], [5.199, 5.353, 9.94], [6.974, 3.354, 11.214], [0.386, 2.835, 9.565], [1.863, 9.152, 6.985], [10.144, 7.732, 7.766], [6.03, 9.548, 5.274], [9.42, 3.087, 6.024], [0.948, 4.583, 6.978], [9.185, 1.55, 6.584], [3.348, 5.159, 8.162], [5.729, 5.951, 11.357], [7.209, 9.273, 7.61], [2.166, 7.961, 5.87], [9.038, 2.512, 19.151], [10.35, 8.603, 9.149], [6.955, 4.944, 11.608], [1.078, 0.036, 7.346], [4.611, 9.432, 7.454], [5.838, 8.989, 8.408], [5.655, 7.423, 8.796], [0.79, 2.961, 18.106], [9.156, 4.513, 17.006], [1.658, 4.355, 23.803], [7.147, 1.752, 14.919], [2.838, 9.223, 14.851], [4.097, 0.846, 23.853], [0.788, 2.189, 15.57], [0.425, 9.19, 18.28], [1.694, 2.608, 21.846], [1.197, 0.672, 16.961], [1.657, 0.855, 23.799], [6.91, 7.85, 23.804], [0.539, 4.276, 20.191], [5.535, 4.349, 22.33], [0.287, 4.352, 22.328], [8.203, 6.098, 23.428], [8.266, 4.697, 19.503], [7.127, 2.733, 19.636], [3.365, 6.351, 14.28], [1.981, 9.59, 19.7], [5.638, 4.362, 19.958], [4.1, 4.348, 23.854], [5.535, 0.847, 22.331], [9.348, 0.851, 23.855], [3.105, 4.343, 20.359], [1.696, 9.6, 21.845], [10.484, 8.713, 15.319], [9.351, 4.35, 23.853], [5.658, 9.502, 18.317], [0.533, 7.828, 20.254], [9.666, 2.603, 22.038], [3.002, 7.814, 19.783], [0.262, 6.06, 18.532], [8.201, 9.598, 23.429], [9.671, 9.603, 22.04], [4.418, 2.598, 22.04], [7.021, 9.512, 19.788], [7.714, 7.773, 14.668], [6.945, 6.1, 21.844], [9.669, 6.1, 22.034], [3.949, 3.031, 18.671], [4.369, 7.729, 18.195], [6.606, 1.949, 17.822], [1.514, 9.286, 16.345], [8.2, 2.6, 23.43], [4.42, 9.597, 22.037], [6.946, 9.594, 21.846], [6.91, 4.352, 23.8], [1.659, 7.849, 23.797], [7.129, 8.142, 16.468], [1.696, 6.097, 21.841], [10.107, 0.907, 18.36], [8.545, 10.415, 19.039], [4.42, 6.098, 22.037], [0.284, 0.854, 22.33], [6.01, 0.936, 20.127], [5.707, 7.806, 20.242], [8.35, 7.754, 19.844], [4.585, 0.832, 18.226], [2.102, 2.638, 19.737], [9.351, 7.848, 23.85], [0.676, 0.86, 20.125], [0.287, 7.849, 22.325], [5.538, 7.847, 22.33], [2.951, 6.097, 23.426], [2.95, 2.599, 23.429], [4.1, 7.847, 23.854], [6.979, 6.211, 19.688], [2.951, 9.596, 23.428], [6.943, 2.598, 21.847], [6.907, 0.849, 23.8], [1.964, 6.041, 19.779], [2.576, 2.887, 15.279], [6.938, 2.701, 12.679], [10.226, 3.593, 14.784], [7.719, 4.377, 14.765], [5.249, 3.479, 14.652], [9.296, 1.555, 16.606], [0.738, 0.971, 14.059], [4.1, 2.172, 14.908], [3.204, 9.642, 17.996], [9.874, 7.685, 18.773], [3.147, 0.854, 19.763], [3.545, 7.708, 15.298], [4.446, 1.152, 16.303], [9.428, 7.713, 14.351], [8.841, 7.666, 17.358], [3.376, 6.335, 12.911], [7.582, 1.231, 16.474], [9.89, 4.207, 18.636], [5.067, 7.914, 16.115], [7.382, 10.043, 16.416], [3.828, 5.632, 18.651], [4.161, 4.342, 19.313], [6.273, 6.787, 17.945]]}, "structure_after_r2SCAN": {"cell_angstrom": [10.5, 10.5, 29.0], "elements": "O O O Si O Si Si Si O O O O O O Si O Si Si O O O O O O Si O Si O O Si Si Si O Si O O O Si Si O O O O O O O O Si O O O Si O Si O O O O O O Si O Si O Si O Si O Si O Si O O O O O O O Hf O O O O O O Hf Hf Hf O Hf O Hf O O Hf O O O O O O O O O O Hf O O Hf O O O O Hf O Hf Hf O O O O Hf O Hf O O Hf O O O Hf Hf O O Hf Hf Hf Hf O Hf Hf O O Hf O O O O O O O Ge O Ge O Ge O Ge O B Ge Ge O O O B O", "tags": "10100011111111100111100011000101010111110011101110101110000000100111000011211211212212221111122212121121122211221111222221211221111121222221222111111111111111111111111", "positions_angstrom": [[4.776, 6.021, 12.734], [4.009, 0.845, 5.741], [1.197, 2.595, 11.9], [4.506, 9.771, 5.856], [3.148, 3.468, 6.208], [2.521, 4.906, 6.805], [4.25, 6.39, 8.963], [9.29, 2.952, 9.197], [4.823, 9.766, 12.264], [9.663, 6.202, 14.686], [2.324, 7.58, 16.751], [10.074, 0.32, 11.719], [2.969, 7.268, 9.401], [9.534, 8.352, 12.618], [6.497, 3.447, 14.119], [4.399, 2.02, 8.101], [7.486, 9.611, 6.047], [4.34, 2.403, 9.688], [3.951, 1.539, 13.354], [4.247, 1.164, 10.703], [7.508, 9.973, 11.924], [7.993, 0.663, 5.906], [10.472, 0.589, 6.29], [8.596, 8.468, 5.633], [6.118, 9.323, 11.381], [6.251, 7.713, 11.458], [9.773, 7.464, 6.189], [3.448, 8.718, 5.145], [9.188, 4.302, 8.318], [3.792, 0.526, 12.114], [3.411, 1.947, 6.803], [8.975, 4.829, 15.21], [0.634, 7.739, 5.299], [1.483, 3.478, 10.538], [2.069, 1.305, 7.462], [2.213, 10.643, 11.986], [2.62, 6.865, 11.941], [9.053, 9.542, 11.614], [1.883, 6.694, 10.506], [8.317, 3.038, 10.479], [2.666, 6.396, 6.097], [0.243, 10.16, 8.686], [9.02, 8.954, 10.088], [2.972, 3.218, 9.992], [1.365, 5.127, 10.541], [9.349, 5.873, 6.116], [5.905, 9.745, 9.825], [0.898, 1.03, 12.369], [0.691, 7.727, 10.17], [8.902, 1.745, 8.184], [5.734, 3.162, 10.034], [9.834, 4.478, 6.83], [4.767, 5.631, 10.264], [6.91, 3.6, 11.057], [0.352, 2.848, 9.567], [1.863, 9.152, 6.985], [10.144, 7.732, 7.766], [6.03, 9.548, 5.274], [9.42, 3.087, 6.024], [0.948, 4.583, 6.978], [9.185, 1.55, 6.584], [3.348, 5.159, 8.162], [5.745, 6.2, 11.432], [7.209, 9.273, 7.61], [2.166, 7.961, 5.87], [8.756, 2.636, 18.993], [10.298, 8.63, 9.142], [7.017, 5.215, 11.288], [1.078, 0.036, 7.346], [4.611, 9.432, 7.454], [5.838, 8.989, 8.408], [5.655, 7.423, 8.796], [0.509, 3.113, 17.938], [8.908, 4.633, 16.839], [1.395, 4.496, 23.634], [6.914, 2.019, 14.742], [2.603, 9.238, 14.684], [3.834, 0.986, 23.684], [0.536, 2.348, 15.426], [0.165, 9.336, 18.11], [1.43, 2.749, 21.678], [0.954, 0.848, 16.83], [1.394, 0.995, 23.631], [6.647, 7.99, 23.635], [0.26, 4.417, 20.025], [5.272, 4.49, 22.161], [0.023, 4.492, 22.159], [7.94, 6.239, 23.259], [7.991, 4.826, 19.316], [6.849, 2.869, 19.448], [2.992, 6.34, 14.196], [1.705, 9.723, 19.536], [5.366, 4.51, 19.806], [3.837, 4.488, 23.685], [5.271, 0.988, 22.162], [9.084, 0.991, 23.687], [2.823, 4.49, 20.209], [1.432, 9.74, 21.677], [10.232, 8.864, 15.251], [9.087, 4.49, 23.685], [5.406, 9.631, 18.138], [0.266, 7.976, 20.085], [9.403, 2.743, 21.869], [2.732, 7.957, 19.64], [-0.037, 6.207, 18.379], [7.938, 9.738, 23.26], [9.408, 9.744, 21.871], [4.155, 2.738, 21.872], [6.753, 9.639, 19.615], [7.512, 7.858, 14.51], [6.682, 6.241, 21.676], [9.406, 6.241, 21.866], [3.69, 3.165, 18.543], [4.109, 7.849, 18.053], [6.346, 2.059, 17.654], [1.308, 9.475, 16.175], [7.937, 2.74, 23.262], [4.156, 9.737, 21.869], [6.683, 9.735, 21.678], [6.646, 4.492, 23.632], [1.396, 7.989, 23.628], [6.829, 8.28, 16.261], [1.432, 6.237, 21.673], [9.826, 1.032, 18.186], [8.266, 10.515, 18.833], [4.157, 6.238, 21.869], [0.02, 0.994, 22.162], [5.744, 1.063, 19.965], [5.438, 7.941, 20.077], [8.094, 7.877, 19.704], [4.314, 0.955, 18.094], [1.831, 2.774, 19.572], [9.088, 7.988, 23.681], [0.399, 1.002, 19.96], [0.023, 7.99, 22.157], [5.275, 7.988, 22.162], [2.687, 6.238, 23.257], [2.686, 2.74, 23.26], [3.836, 7.988, 23.685], [6.716, 6.344, 19.522], [2.688, 9.737, 23.259], [6.68, 2.739, 21.679], [6.643, 0.989, 23.632], [1.691, 6.191, 19.602], [2.295, 3.134, 15.169], [6.59, 3.087, 12.546], [9.883, 3.662, 14.6], [7.447, 4.659, 14.628], [4.988, 3.726, 14.657], [9.015, 1.622, 16.432], [0.69, 1.051, 13.984], [3.833, 2.423, 14.851], [2.94, 9.776, 17.839], [9.594, 7.84, 18.593], [2.874, 0.986, 19.622], [3.227, 7.704, 15.195], [4.126, 1.345, 16.203], [9.238, 7.835, 14.256], [8.526, 7.868, 17.204], [3.468, 6.389, 12.897], [7.292, 1.365, 16.262], [9.62, 4.345, 18.47], [4.768, 7.96, 15.971], [7.004, 10.195, 16.121], [3.565, 5.77, 18.502], [3.889, 4.483, 19.173], [6.019, 6.939, 17.798]]}, "run_times": ["melt and quench of 2 cells with the learned potential PET-MAD, 64 runs (167 atoms): 2,628 to 5,734 s each on 4 vCPUs (AMD EPYC, Intel Xeon).", "r²SCAN relaxation, 127 runs (167 atoms): 89 to 947 s each on 16 vCPUs (AMD EPYC, Intel Xeon).", "HSE06 single point, 4 runs (167 atoms): 550 to 1,149 s each on 16 vCPUs (AMD EPYC, Intel Xeon)."]}